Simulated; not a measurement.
{"formula": "BiNiNbO5", "space_group": "P-1", "property": "magnetic ground state among collinear orders", "method": {"name": "r²SCAN+U (U = 2.4 eV on Ni)", "program": "dft", "known_error": "On oxides and halides with a U in our tests, it told rightly whether a magnet has a net moment or is an antiferromagnet in 158 of 184, missed measured ordered moments by 0.3 μB on average, and gave an order to 10 of 11 that really have none. Its competing phases and elements may have used any of our builds. Put on one zero, their energies agreed within 0.13 meV per atom in nine of ten, but about one magnetic run in fifty ended in another state."}, "notes": ["The moments are spins alone, and a site's is that within a sphere whose radius is about 0.4 of its atom's shortest bond.", "A label such as O3 counts that element's sites, in the structure's order.", "The values with spin–orbit coupling rest on a further run, with no atom moved and the spins started along c. All the others leave it out.", "In our tests on oxides of divalent Mn or Ni, the gap in r²SCAN with a U was mostly too narrow, by up to 1.8 eV.", "With spin–orbit coupling a gap in r²SCAN+U is usually too narrow, so it needn't be nearer the real one than the gap without."], "caution": "Some of these results are doubtful; see the notes after them.", "structure": {"cell": {"a": 5.277, "b": 6.916, "c": 7.211, "alpha": 111.46, "beta": 106.23, "gamma": 94.67}, "sites": [["Bi", "2i", 0.0965, 0.2581, 0.037], ["Ni", "2i", 0.3354, 0.871, 0.757], ["Nb", "2i", 0.3315, 0.3045, 0.6012], ["O", "2i", 0.0643, 0.2767, 0.3554], ["O", "2i", 0.2282, 0.1462, 0.7408], ["O", "2i", 0.2683, 0.9964, 0.0515], ["O", "2i", 0.3739, 0.7666, 0.4628], ["O", "2i", 0.4416, 0.5929, 0.7896]], "relaxed_in": "r²SCAN+U (U = 2.4 eV on Ni)", "starting_structure": "a calculated one from the Open Quantum Materials Database"}, "values": {"magnetic_order": "antiferromagnetic", "kind_of_order_is_decided_in_this_method": true, "net_moment_μB_per_formula_unit": 0.0, "site_moments_μB": {"Ni": [1.71, -1.71], "O3": [0.07, -0.07]}, "with_spin_orbit": {"sizes_of_spin_moments_μB": {"Ni": 1.7}}, "without_it_on_the_same_k_points": {"sizes_of_spin_moments_μB": {"Ni": 1.71}}, "list_of_orders": [{"order": "the ground state's order (spins opposed in none of the Ni–Ni pairs at 3.16 Å, 3/4 at 5.28 Å, none at 5.33 Å and none at 6.92 Å)", "energy_meV_per_magnetic_atom": -1.3}, {"order": "spins opposed in none of the Ni–Ni pairs at 3.16 Å, 3/4 at 5.28 Å, all at 5.33 Å and all at 6.92 Å", "energy_meV_per_magnetic_atom": -1.2}, {"order": "spins opposed in none of the Ni–Ni pairs at 3.16 Å, 3/4 at 5.28 Å, none at 5.33 Å and all at 6.92 Å", "energy_meV_per_magnetic_atom": -1.1}, {"order": "spins opposed in none of the Ni–Ni pairs at 3.16 Å, 3/4 at 5.28 Å, all at 5.33 Å and none at 6.92 Å", "energy_meV_per_magnetic_atom": -1.0}, {"order": "parallel spins", "energy_meV_per_magnetic_atom": 0}, {"order": "spins opposed in all of the Ni–Ni pairs at 3.16 Å, none at 5.28 Å, none at 5.33 Å and none at 6.92 Å", "energy_meV_per_magnetic_atom": 0.0}]}, "ground_state": {"method": "r²SCAN+U", "program": "dft", "energy_above_hull_meV_per_atom": 75}, "notes_on_the_results": {"notes": ["By their coarse meshes of k-points, the list's energies can be several meV off.", "Spins are parallel out to 3.16 Å, and opposed in 3/4 of the Ni–Ni pairs at 5.28 Å and in none at 5.33 Å.", "This is the lowest state found from 17 collinear starts. The list's distances and energies, per Ni, are from rougher runs with fewer k-points, on the structure relaxed from parallel spins. With the full k-points, and relaxed only where that promised a gain, this state lies 1.3 meV per Ni below parallel spins. Relaxing this order promised next to no gain, so its structure is the one to which the parallel start relaxed. The list leaves out further states, from +0.1 up.", "The ground state's band edges weren't searched for again with spin–orbit coupling, so its gap with that may be too wide."]}}